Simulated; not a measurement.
{"formula": "In14SnBi", "space_group": "P4/mmm", "property": "Bader charges", "method": {"name": "r²SCAN, with Bader's analysis of the density", "program": "our DFT code", "known_error": "In our tests on over 100 crystals, our DFT code's and VASP's mean charges of an element differed by 0.01 e in the median, and by about 0.3 e at most, in perchlorates, where our DFT code's match a calculation with all the electrons."}, "notes": ["Sites are numbered by element in the order of the structure's list, and are given only where an element's atoms differ by 0.05 e or more.", "A Bader charge is not an oxidation state: in a salt it's usually smaller, and in an alloy it also counts how the atoms share the space.", "Our own script averages the atoms' charges, and gives any maximum of the density on a bond between two like atoms of a non-metal or metalloid to those atoms.", "Electrons between the atoms, as in an electride, count as an atom's unless the density has a maximum there.", "The values leave out spin–orbit coupling.", "The remaining notes are on the crystal's structure and ground state.", "r²SCAN puts grey tin, the reference for Sn, about 0.1 eV per atom too far below white tin, the metal (against the real difference in Mehl et al., arXiv:2010.07168). So a metal's formation energy can be about 0.1 eV too high for each Sn atom, as our fit to measured intermetallics also finds, with a wide scatter. That changes its energy above the hull only where elemental Sn is a competing phase."], "values": {"mean_charges_e": {"In": 0.03, "Sn": -0.15, "Bi": -0.26}, "charges_of_unlike_sites_e": {"In1": -0.01, "In2": 0.01, "In3": 0.09, "In4": 0.01, "In5": 0.03}, "mean_basin_volumes_Å3": {"In": 26.4, "Sn": 29.3, "Bi": 31.7}}, "structure": {"cell": {"a": 6.503, "c": 10.17}, "sites": [["In", "1a", 0, 0, 0], ["In", "1c", 0.5, 0.5, 0], ["In", "2e", 0, 0.5, 0.5], ["In", "2f", 0, 0.5, 0], ["In", "8r", 0.2485, 0.2485, 0.2462], ["Sn", "1b", 0, 0, 0.5], ["Bi", "1d", 0.5, 0.5, 0.5]], "relaxed_in": "r²SCAN", "starting_structure": "a calculated one from the Alexandria database"}, "ground_state": {"method": "r²SCAN", "program": "our DFT code", "energy_above_hull_meV_per_atom": 54, "magnetic_order": "none"}, "run_times": {"this_property": ["Our DFT code, r²SCAN single point with Bader charges (16 atoms, 512 k-points): 22 s on 16 vCPUs (AMD EPYC)."]}}